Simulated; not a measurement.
{"formula": "ZnGa2Te3S", "space_group": "P1", "property": "orbital make-up of the electronic states", "method": {"name": "r²SCAN+rVV10, with Löwdin's projections of the states", "program": "our DFT code", "known_error": "In our tests on 61 crystals, our DFT code and VASP agreed within 0.05 eV on a centre and 1 point on a share nine times in ten, but another choice of orbitals often changes a share by 10 to 60% of itself, and typically moves a centre by 0.1 eV, or by 0.3 for an early metal's d and 0.7 for a metal's p."}, "notes": ["Our DFT code projects the states on free atoms' orbitals, made orthogonal by Löwdin's method, and our own script averages over energy, so counts and shares are approximate.", "A shell's centre is the mean energy of the middle 80% of its filled states, over all its element's atoms, and its marks are the means around their 10% and 90% points. Its count includes its share of the bonds, so a formally empty shell has one too.", "In our tests against measurement (in arXiv:1505.05245 and arXiv:2007.11150), r²SCAN put the d states of Zn and Cd 1.6 to 3.2 eV too high.", "Energies are from the valence-band top, and states are counted down to −17 eV. A shell may have gaps between its marks, so its centre is a mean and needn't be a level. Weight in a distant band can pull a mark far out, and the centre too.", "The shares of the highest filled and the lowest empty state are means over any states that are degenerate with them. Those within 0.3 eV can differ, since a flatter band nearby can outweigh that state.", "The rest of the states lies in shells that aren't named, such as most elements' outer s, or in no orbital, as between the atoms. Most metals' empty p shells aren't projected on, so their neighbours' counts and shares take in part of that weight.", "These states are calculated without spin–orbit coupling, which would split Te 5p.", "The remaining notes are on the crystal's structure and ground state.", "The gap in r²SCAN+rVV10 is typically 20 to 30% too narrow, by our tests.", "With spin–orbit coupling a gap in r²SCAN+rVV10 is usually too narrow, so it needn't be nearer the real one than the gap without."], "structure": {"cell": {"a": 5.817, "b": 5.843, "c": 6.986, "alpha": 114.53, "beta": 113.03, "gamma": 91.38}, "sites": [["Zn", "1a", 0, 0, 0], ["Ga", "1a", 0.5345, 0.5364, 0.0028], ["Ga", "1a", 0.7601, 0.3014, 0.5267], ["Te", "1a", 0.147, 0.1331, 0.7376], ["Te", "1a", 0.3871, 0.8898, 0.2806], ["Te", "1a", 0.9236, 0.4291, 0.2779], ["S", "1a", 0.6452, 0.6459, 0.7617]], "relaxed_in": "r²SCAN+rVV10", "starting_structure": "a calculated one from the Open Quantum Materials Database"}, "values": {"filled_shells": {"Zn 3d": {"electrons_per_atom": 10.0, "centre_eV": -6.92, "lower_mark_eV": -7.1, "upper_mark_eV": -6.6}, "Ga 4s": {"electrons_per_atom": 1.1, "centre_eV": -7.18, "lower_mark_eV": -12.4, "upper_mark_eV": -4.0}, "Ga 4p": {"electrons_per_atom": 1.9, "centre_eV": null, "lower_mark_eV": null, "upper_mark_eV": -1.5}, "Te 5s": {"electrons_per_atom": 1.7, "centre_eV": -10.86, "lower_mark_eV": -11.8, "upper_mark_eV": -6.1}, "Te 5p": {"electrons_per_atom": 4.4, "centre_eV": -2.33, "lower_mark_eV": -5.5, "upper_mark_eV": -0.6}, "S 3p": {"electrons_per_atom": 4.7, "centre_eV": -3.31, "lower_mark_eV": -6.4, "upper_mark_eV": -1.3}}, "shares_within_0.3_eV_of_the_valence_band_top_percent": {"Te 5p": 81, "S 3p": 7, "Ga 4p": 4, "Te 5s": 2, "Zn 3d": 1, "Ga 4s": 1, "the rest": 3}, "shares_within_0.3_eV_of_the_conduction_band_bottom_percent": {"Ga 4s": 28, "Te 5p": 24, "Ga 4p": 11, "Te 5s": 5, "S 3p": 5, "the rest": 27}, "shares_of_the_highest_filled_state_percent": {"Te 5p": 80, "S 3p": 11, "Ga 4p": 3, "Te 5s": 2, "Zn 3d": 1, "the rest": 2}, "shares_of_the_lowest_empty_state_percent": {"Ga 4s": 28, "Te 5p": 21, "Ga 4p": 12, "Te 5s": 6, "S 3p": 3, "the rest": 30}}, "ground_state": {"method": "r²SCAN+rVV10", "program": "our DFT code", "energy_above_hull_meV_per_atom": 29, "magnetic_order": "none"}, "notes_on_the_results": {"notes": ["Part of Ga 4p lies far down, among the s bands, which pull its lower mark down to −11.9 eV, and can pull its centre too, which comes out at −5.10 eV, so neither is given as a value."]}, "run_times": {"this_property": ["Our DFT code, r²SCAN+rVV10 single point with density of states (7 atoms, 5×5×5 k-mesh, 1,210-point k-mesh for the density of states): 61 s on 16 vCPUs (AMD EPYC)."]}}